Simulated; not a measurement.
{"formula": "GdPtF7", "space_group": "P2_1/c", "property": "effective masses", "method": {"name": "r²SCAN without spin–orbit coupling or phonons, as the bare bands' conductivity masses, averaged over each edge's carriers at 300 K", "program": "The DFT code and BoltzTraP2 26.3.1"}, "notes": ["A carrier's mass is the harmonic mean over directions.", "The distance to the next band is the least at one k-point, among the states within 0.1 eV of the edge.", "Spin–orbit coupling on its heavy atoms can change the masses markedly.", "The moments are held in their order, which a real crystal may have lost at 300 K. Another order, even of nearly the same energy, can halve or double a heavy mass.", "Coordinates of k are in the reciprocal axes of the conventional cell.", "The remaining notes are on the crystal's structure and ground state.", "The gap of a halide in r²SCAN is typically 25 to 35% too narrow, by our tests.", "With spin–orbit coupling a gap in r²SCAN is usually too narrow, so it needn't be nearer the real one than the gap without.", "r²SCAN can choose the wrong magnetic order, or give one to a crystal that really has none."], "caution": "Some of these results are doubtful; see the notes after them.", "values": {"electron_mass_mₑ": 7.4, "electron_masses_by_direction_mₑ": {"at 10° from c": 3.6, "at 10° from the normal to the bc plane": 13, "along b": 20}, "electron_density_of_states_mass_mₑ": 8.9, "effective_density_of_conduction_states_at_300_K_per_cm3": 6.6e+20, "conduction_bottom_at": "near k = (0.5, 0.43, 0)", "distance_to_the_next_conduction_band_of_its_spin_eV": 0.0, "hole_mass_mₑ": 8.8, "hole_masses_by_direction_mₑ": {"at 8° from the normal to the bc plane": 5.6, "along b": 11, "at 8° from c": 14}, "hole_density_of_states_mass_mₑ": 15, "effective_density_of_valence_states_at_300_K_per_cm3": 1.4e+21, "valence_top_at": "near k = (0.5, 0.43, 0)", "distance_to_the_next_valence_band_of_its_spin_eV": 0.0}, "structure": {"cell": {"a": 8.916, "b": 5.493, "c": 12.008, "beta": 117.96}, "sites": [["Gd", "4e", 0.1874, 0.2386, 0.264], ["Pt", "4e", 0.2721, 0.7426, 0.0424], ["F", "4e", 0.0264, 0.7452, 0.9504], ["F", "4e", 0.0355, 0.5995, 0.7312], ["F", "4e", 0.2572, 0.5581, 0.1744], ["F", "4e", 0.275, 0.0374, 0.1318], ["F", "4e", 0.2766, 0.0588, 0.4594], ["F", "4e", 0.2924, 0.5675, 0.414], ["F", "4e", 0.4824, 0.2288, 0.3617]], "relaxed_in": "r²SCAN", "starting_structure": "a calculated one from the Materials Project"}, "ground_state": {"method": "r²SCAN", "program": "dft", "energy_above_hull_meV_per_atom": 0, "magnetic_order": "antiferromagnetic", "kind_of_order_is_decided_in_this_method": false}, "notes_on_the_results": {"notes": ["HSE06 puts the conduction bottom at Γ, so the electrons' masses may differ from these.", "HSE06 puts the valence top at Γ, so the holes' masses may differ from these.", "The remaining notes are on the crystal's structure and ground state.", "The magnetic order is undecided, since the lowest states are too close to rank with confidence.", "The ground state's band edges weren't searched for again with spin–orbit coupling, so its gap with that may be too wide."], "on_the_method": {"known_error": "We have no test on magnets or on bands as narrow as its electrons' and holes', whose masses depend strongly on the functional, and whose real carriers often hop as small polarons."}}, "run_times": {"this_property": ["r²SCAN single point with band energies, 9 runs (36 atoms, 80 k-points, spin-polarised): from 58 s (bands at 1 k-point) to 3.9 min (bands at 231 k-points) on 16 vCPUs (AMD EPYC), summing to 26 min.", "BoltzTraP2, band interpolation and Boltzmann transport (36 atoms, 40 bands, 496 irreducible k-points): 10 s on 4 vCPUs (AMD EPYC).", "Together these used 7.0 vCPU-hours."]}}